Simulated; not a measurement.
{"formula": "CoTiTe2", "space_group": "Cmce", "property": "orbital make-up of the electronic states", "method": {"name": "r²SCAN+rVV10, with Löwdin's projections of the states", "program": "our DFT code", "known_error": "In our tests on 61 crystals, our DFT code and VASP agreed within 0.05 eV on a centre and 1 point on a share nine times in ten, but another choice of orbitals often changes a share by 10 to 60% of itself, and typically moves a centre by 0.1 eV, or by 0.3 for an early metal's d and 0.7 for a metal's p."}, "notes": ["Our DFT code projects the states on free atoms' orbitals, made orthogonal by Löwdin's method, and our own script averages over energy, so counts and shares are approximate.", "A shell's centre is the mean energy of the middle 80% of its filled states, over all its element's atoms, and its marks are the means around their 10% and 90% points. Its count includes its share of the bonds, so a formally empty shell has one too.", "Energies are from the Fermi level, and states are counted down to −12 eV, or −17 for Ti 3d, Te 5s and Te 5p. A shell may have gaps between its marks, so its centre is a mean and needn't be a level. Weight in a distant band can pull a mark far out, and the centre too.", "Densities of states are of both spins, and are converged to about 5%, except beside narrow peaks and in dips. Those at the Fermi level are averaged over about 0.1 eV, so beside a steep edge they take in its tail.", "The rest of the states lies in shells that aren't named, such as most elements' outer s, or in no orbital, as between the atoms. Most metals' empty p shells aren't projected on, so their neighbours' counts and shares take in part of that weight.", "These states are calculated without spin–orbit coupling, which would split Te 5p.", "The remaining notes are on the crystal's structure and ground state.", "r²SCAN+rVV10 can give a metal moments that are too large, or that the real one lacks, and can choose the wrong order.", "r²SCAN puts the magnetic metals Cr, Fe and Co too low in energy beside many of their compounds, so this crystal's energy above the hull may be too high."], "caution": "The crystal's structure or ground state is in some doubt; see the notes after the results.", "structure": {"cell": {"a": 7.8, "b": 14.687, "c": 6.33}, "sites": [["Co", "8f", 0, 0.0581, 0.147], ["Ti", "8d", 0.2842, 0, 0], ["Te", "8e", 0.25, 0.158, 0.25], ["Te", "8f", 0, 0.1069, 0.7544]], "relaxed_in": "r²SCAN+rVV10", "starting_structure": "a calculated one, made by putting other elements into a structure from the Materials Project or the Crystallography Open Database and relaxing it with the learned potential PET-OMat"}, "values": {"filled_shells": {"Co 3d": {"electrons_per_atom": 7.9, "centre_eV": -2.26, "lower_mark_eV": -4.2, "upper_mark_eV": -0.7}, "Ti 3d": {"electrons_per_atom": 3.0, "centre_eV": -2.17, "lower_mark_eV": -5.6, "upper_mark_eV": -0.5}, "Te 5s": {"electrons_per_atom": 1.8, "centre_eV": -11.8, "lower_mark_eV": -12.7, "upper_mark_eV": -7.5}, "Te 5p": {"electrons_per_atom": 4.3, "centre_eV": -3.52, "lower_mark_eV": -5.6, "upper_mark_eV": -1.1}}, "states_at_the_fermi_level_per_eV_per_atom": 0.21, "mean_states_per_eV_per_atom_in_ranges_from_the_fermi_level": {"−1.5 to 0 eV": 0.86, "−0.3 to 0 eV": 0.28, "0 to 0.3 eV": 0.5, "0 to 1.5 eV": 0.74}, "shares_at_the_fermi_level_percent": {"Ti 3d": 38, "Co 3d": 35, "Te 5p": 22, "Te 5s": 1, "the rest": 4}, "states_at_the_fermi_level_per_eV_per_atom_of_its_element": {"Co 3d": 0.29, "Ti 3d": 0.31, "Te 5s": 0.004, "Te 5p": 0.091}}, "ground_state": {"method": "r²SCAN+rVV10", "program": "our DFT code", "energy_above_hull_meV_per_atom": 72, "magnetic_order": "ferrimagnetic", "kind_of_order_is_decided_in_this_method": false}, "notes_on_the_results": {"notes": ["Within 1.5 eV of the Fermi level the density of states, per eV and atom and averaged over about 0.1 eV, is highest (1.24) at −1.40 eV. It stays above half of that from −1.93 to −0.28 eV, which reaches beyond those 1.5 eV. Within 1.5 eV of the Fermi level it is lowest (0.17) at −0.10 eV.", "The remaining notes are on the crystal's structure and ground state.", "Another structure of this formula, one from our own calculations in space group P3m1, lies 47 meV per atom below the crystal.", "The magnetic order is undecided, since the lowest states are too close to rank with confidence."]}, "run_times": {"this_property": ["Our DFT code, r²SCAN+rVV10 single point with density of states (16 atoms, 150 k-points, 1,100-point k-mesh for the density of states, spin-polarised): 3.3 min on 16 vCPUs (Intel Xeon)."]}}